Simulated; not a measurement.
{"material": "amorphous HfSiO₄ on 4H-SiC", "family": "amorphous insulators on GaN and silicon carbide", "design": {"channel": "4H-SiC", "host": "Hf", "guest": "Si", "share": 0.5, "nitrogen": 0}, "what": "one cell of amorphous HfSiO₄", "formula": "Hf18O72Si18", "method": "Quenched from the melt with the learned potential PET-MAD, which also gave the vibrations, and relaxed with its cell in r²SCAN (our DFT code). The gap with vibrations is from one snapshot, so its difference from the gap at rest is noisy. A gap is at Γ. It passes over one filled level for every 20 anions, and up to as many empty ones that are spread over fewer than ten atoms. The optical permittivity is from r²SCAN in VASP.", "check_against_measurements": {"summary": "Barriers for holes were compared with 18 photoemission values from three groups, mostly of simple oxides on GaN. A change of insulator within one group's values was 0.63 eV off, against 1.03 eV for predicting no change, but among the metal oxides alone it was hardly better than predicting no change. Barriers for electrons failed the same check (1.6 eV off, no better than no change), and oxynitrides, the interface's own dipole and the other properties are unchecked.", "properties": {"barrier for holes": {"bar": "missed, with an error in a change of 0.63 eV, where 0.5 was allowed and predicting no change gives 1.03", "least_change_taken_as_resolved": "0.65 eV"}}, "failed": {"barrier for electrons": "an error in a change of 1.63 eV, against a bar of 0.50 and 1.60 for predicting no change"}}, "known_limit": "Against 12 measured cases on GaN and SiC, ten of this method's conduction edges were within about 0.8 eV, as often high as low. MgO's was about 3 eV too low, and that of an oxide of Al and Ti 1.5 eV too high. So a change in the barrier for electrons between insulators was no better than predicting none.", "caveats": ["By our own rule, a cell is partly crystallised if its cations' strongest Bragg peak is over half a perfect crystal's. Glassy ones have 0.15 to 0.4 of it, and some lie between.", "The hybrid's gaps of these glasses can miss those of real films by about 2 eV either way. Silica's is 9.9 eV against a measured 8.9 (Afanas'ev and Stesmans, 2000), and MgO's barriers on GaN are 2.3 eV for holes and 0.1 for electrons, against a measured 1.2 and 2.8 (Supardan and colleagues, 2019)."], "quench_ps": 13.8, "partly_crystallised": false, "density_g_cm3": 5.406, "optical_permittivity_zz": 3.015, "gap_ev": {"r2scan": 5.125, "hse06": 6.251, "dielectric_dependent_pbe0": 7.815, "dielectric_dependent_pbe0_with_vibrations": 7.986}, "cations": {"Hf": {"anions_around": 5.944, "median_bond_angstrom": 2.087}, "Si": {"anions_around": 4.0, "median_bond_angstrom": 1.622}}, "largest_force_left_ev_angstrom": 0.033, "structure_from_learned_potential": {"lattice_angstrom": [[11.573, 0.0, 0.0], [0.0, 11.573, 0.0], [0.0, 0.0, 11.573]], "sites_fractional": [["Si", 0.6299, 0.6557, 0.2128], ["Hf", 0.8896, 0.6037, 0.1482], ["Si", 0.8905, 0.4114, 0.3943], ["O", 0.3202, 0.7864, 0.4408], ["Hf", 0.976, 0.0246, 0.6735], ["O", 0.6326, 0.5164, 0.2176], ["Hf", 0.6703, 0.639, 0.68], ["O", 0.7465, 0.1012, 0.5188], ["O", 0.7158, 0.5563, 0.8199], ["O", 0.1907, 0.8932, 0.8958], ["O", 0.5584, 0.764, 0.706], ["Si", 0.5539, 0.8805, 0.6291], ["O", 0.5282, 0.1888, 0.7716], ["O", 0.9483, 0.0321, 0.2678], ["O", 0.7263, 0.2118, 0.2773], ["O", 0.0589, 0.3559, 0.7236], ["O", 0.2744, 0.1444, 0.1534], ["O", 0.6093, 0.9872, 0.7064], ["Hf", 0.2111, 0.2419, 0.0161], ["Si", 0.2796, 0.6553, 0.4238], ["Hf", 0.3143, 0.2685, 0.2707], ["Hf", 0.971, 0.0747, 0.9954], ["O", 0.8639, 0.2077, 0.002], ["O", 0.1437, 0.0233, 0.7142], ["Si", 0.7382, 0.2319, 0.9513], ["O", 0.8091, 0.7694, 0.7746], ["O", 0.504, 0.0934, 0.0275], ["Hf", 0.8075, 0.8665, 0.9174], ["Si", 0.3447, 0.4335, 0.5233], ["O", 0.6234, 0.8588, 0.5117], ["O", 0.5868, 0.6966, 0.0821], ["O", 0.626, 0.8996, 0.1637], ["O", 0.4206, 0.915, 0.5995], ["O", 0.5526, 0.7211, 0.3084], ["O", 0.7627, 0.7082, 0.2338], ["Si", 0.6402, 0.3995, 0.517], ["O", 0.8075, 0.5109, 0.0308], ["Si", 0.0622, 0.434, 0.8457], ["O", 0.398, 0.284, 0.9756], ["Si", 0.568, 0.8341, 0.0549], ["Si", 0.2164, 0.0145, 0.832], ["O", 0.9186, 0.8801, 0.6103], ["O", 0.2447, 0.0013, 0.4934], ["O", 0.067, 0.1823, 0.1032], ["O", 0.5485, 0.3562, 0.4168], ["Si", 0.5005, 0.2271, 0.0585], ["Si", 0.1583, 0.1096, 0.4895], ["O", 0.3109, 0.7025, 0.8136], ["O", 0.1899, 0.2126, 0.5774], ["O", 0.3134, 0.3648, 0.4079], ["O", 0.2889, 0.5875, 0.9924], ["Si", 0.3547, 0.9176, 0.4752], ["O", 0.6092, 0.5214, 0.5745], ["O", 0.1731, 0.9092, 0.2687], ["O", 0.9368, 0.9733, 0.853], ["O", 0.671, 0.3092, 0.6166], ["O", 0.7546, 0.9542, 0.3309], ["O", 0.1843, 0.1659, 0.3595], ["O", 0.6305, 0.8862, 0.9359], ["O", 0.3984, 0.4895, 0.8183], ["O", 0.0243, 0.0775, 0.5077], ["Hf", 0.8349, 0.1243, 0.3753], ["O", 0.8985, 0.4884, 0.2783], ["O", 0.7478, 0.4133, 0.4203], ["Hf", 0.5922, 0.8844, 0.3457], ["Si", 0.2926, 0.5706, 0.8499], ["Hf", 0.0706, 0.5505, 0.5962], ["O", 0.8338, 0.9834, 0.0573], ["O", 0.1606, 0.5313, 0.8052], ["O", 0.0492, 0.5613, 0.1085], ["O", 0.924, 0.2765, 0.3872], ["O", 0.6963, 0.1197, 0.8771], ["O", 0.4232, 0.3638, 0.6138], ["Hf", 0.2917, 0.7823, 0.9646], ["Si", 0.7999, 0.4768, 0.896], ["Hf", 0.2076, 0.5534, 0.1433], ["O", 0.1507, 0.112, 0.9155], ["O", 0.2427, 0.3759, 0.1604], ["O", 0.267, 0.613, 0.291], ["O", 0.0645, 0.947, 0.0899], ["O", 0.9596, 0.4719, 0.5013], ["O", 0.9844, 0.7751, 0.2197], ["O", 0.8684, 0.1488, 0.7117], ["O", 0.4334, 0.8551, 0.0206], ["O", 0.9349, 0.4862, 0.8491], ["O", 0.1884, 0.7474, 0.1051], ["Hf", 0.7035, 0.1517, 0.6744], ["Hf", 0.1148, 0.067, 0.2273], ["Hf", 0.5265, 0.0375, 0.8653], ["Si", 0.1818, 0.3111, 0.6711], ["O", 0.1135, 0.3702, 0.9552], ["O", 0.2631, 0.2801, 0.7796], ["O", 0.2178, 0.4321, 0.6], ["O", 0.1543, 0.6382, 0.4848], ["O", 0.4436, 0.9656, 0.3772], ["O", 0.8515, 0.7598, 0.0374], ["Hf", 0.6336, 0.3513, 0.2699], ["Hf", 0.4272, 0.3244, 0.7809], ["O", 0.6344, 0.275, 0.045], ["O", 0.7501, 0.3468, 0.8712], ["Hf", 0.8373, 0.8824, 0.1973], ["O", 0.3558, 0.0299, 0.8313], ["Si", 0.8881, 0.7541, 0.6573], ["Si", 0.1029, 0.836, 0.1731], ["O", 0.0027, 0.6779, 0.6805], ["O", 0.4789, 0.2717, 0.1955], ["O", 0.8016, 0.6776, 0.579], ["O", 0.3669, 0.5677, 0.4948]]}, "structure_after_r2scan": {"lattice_angstrom": [[11.425, -0.181, -0.366], [-0.181, 11.407, 0.082], [-0.366, 0.082, 11.493]], "sites_fractional": [["Si", 0.6227, 0.6555, 0.2212], ["Hf", 0.8752, 0.5934, 0.1388], ["Si", 0.8864, 0.4052, 0.3882], ["O", 0.3464, 0.8015, 0.4414], ["Hf", 0.958, 0.0229, 0.6711], ["O", 0.6088, 0.5162, 0.2293], ["Hf", 0.6582, 0.6338, 0.6659], ["O", 0.8127, 0.1013, 0.5772], ["O", 0.6995, 0.5359, 0.805], ["O", 0.184, 0.8925, 0.8876], ["O", 0.5552, 0.7655, 0.6951], ["Si", 0.5655, 0.8928, 0.6335], ["O", 0.5341, 0.1928, 0.7842], ["O", 0.9458, 0.0373, 0.2628], ["O", 0.7308, 0.1975, 0.3051], ["O", 0.0515, 0.3654, 0.7064], ["O", 0.2769, 0.1508, 0.1558], ["O", 0.6309, 0.9922, 0.7217], ["Hf", 0.2098, 0.2487, 0.0128], ["Si", 0.2929, 0.6709, 0.428], ["Hf", 0.3308, 0.2729, 0.2778], ["Hf", 0.958, 0.0783, 0.966], ["O", 0.8605, 0.2026, 0.0352], ["O", 0.1323, 0.0273, 0.7041], ["Si", 0.7385, 0.2297, 0.9725], ["O", 0.7963, 0.7515, 0.7536], ["O", 0.5071, 0.0923, 0.0305], ["Hf", 0.8015, 0.8403, 0.9056], ["Si", 0.3464, 0.4421, 0.5262], ["O", 0.6308, 0.8806, 0.5161], ["O", 0.5709, 0.6958, 0.0885], ["O", 0.6375, 0.9021, 0.165], ["O", 0.4359, 0.944, 0.6035], ["O", 0.5585, 0.7315, 0.3152], ["O", 0.7631, 0.7007, 0.2273], ["Si", 0.6364, 0.3821, 0.5161], ["O", 0.8001, 0.4857, 0.0202], ["Si", 0.0574, 0.4408, 0.8313], ["O", 0.3995, 0.2842, 0.9757], ["Si", 0.5651, 0.8345, 0.057], ["Si", 0.2091, 0.0179, 0.8252], ["O", 0.9124, 0.874, 0.5974], ["O", 0.2482, 0.0071, 0.4956], ["O", 0.0666, 0.1836, 0.0856], ["O", 0.5508, 0.3334, 0.4069], ["Si", 0.5019, 0.2267, 0.0633], ["Si", 0.1573, 0.1115, 0.4852], ["O", 0.3209, 0.7099, 0.8211], ["O", 0.1826, 0.2196, 0.5723], ["O", 0.3121, 0.3799, 0.4057], ["O", 0.2771, 0.5893, 0.9946], ["Si", 0.3655, 0.9384, 0.4759], ["O", 0.5992, 0.5048, 0.5652], ["O", 0.1704, 0.9112, 0.264], ["O", 0.9299, 0.9403, 0.8387], ["O", 0.673, 0.2915, 0.6183], ["O", 0.7626, 0.9545, 0.3483], ["O", 0.1865, 0.1697, 0.3563], ["O", 0.6231, 0.8746, 0.9349], ["O", 0.3958, 0.4912, 0.8263], ["O", 0.0225, 0.0701, 0.4966], ["Hf", 0.8561, 0.115, 0.3981], ["O", 0.8406, 0.4449, 0.2559], ["O", 0.7529, 0.4049, 0.4379], ["Hf", 0.5921, 0.8988, 0.3486], ["Si", 0.2934, 0.5753, 0.8533], ["Hf", 0.0775, 0.5631, 0.5811], ["O", 0.8391, 0.9603, 0.0422], ["O", 0.1579, 0.5415, 0.7934], ["O", 0.0402, 0.547, 0.1526], ["O", 0.9382, 0.2767, 0.4022], ["O", 0.6971, 0.1116, 0.9012], ["O", 0.422, 0.3638, 0.6187], ["Hf", 0.2845, 0.7854, 0.9682], ["Si", 0.7941, 0.4643, 0.8828], ["Hf", 0.2054, 0.5552, 0.1521], ["O", 0.1493, 0.1147, 0.9073], ["O", 0.2542, 0.3805, 0.1607], ["O", 0.2768, 0.6237, 0.2956], ["O", 0.0661, 0.9545, 0.0759], ["O", 0.972, 0.4972, 0.4606], ["O", 0.9736, 0.7817, 0.2053], ["O", 0.8973, 0.1472, 0.7899], ["O", 0.4286, 0.8663, 0.0301], ["O", 0.9268, 0.485, 0.8369], ["O", 0.1752, 0.7452, 0.1007], ["Hf", 0.7258, 0.1617, 0.7185], ["Hf", 0.1168, 0.0725, 0.2154], ["Hf", 0.5232, 0.0348, 0.8696], ["Si", 0.1762, 0.3182, 0.6646], ["O", 0.1122, 0.3798, 0.9457], ["O", 0.2572, 0.2855, 0.7791], ["O", 0.2183, 0.4406, 0.5952], ["O", 0.1675, 0.665, 0.4868], ["O", 0.4493, 0.9923, 0.3769], ["O", 0.8513, 0.7172, 0.0077], ["Hf", 0.6558, 0.3486, 0.2701], ["Hf", 0.4265, 0.3252, 0.7879], ["O", 0.6383, 0.2822, 0.0545], ["O", 0.7518, 0.3242, 0.8629], ["Hf", 0.8333, 0.894, 0.2039], ["O", 0.3506, 0.0352, 0.8266], ["Si", 0.8763, 0.7454, 0.639], ["Si", 0.0957, 0.8402, 0.1622], ["O", 0.9923, 0.6706, 0.6678], ["O", 0.488, 0.2678, 0.1976], ["O", 0.7831, 0.6689, 0.5574], ["O", 0.3755, 0.5799, 0.5066]]}, "run_times": ["r²SCAN and HSE06 on the channel's crystal in our DFT code (8 atoms): 8 s on 16 vCPUs (Intel Xeon).", "melt, quench and vibrations of the glass with PET-MAD, 6 runs (108 atoms): 848 to 2,033 s each on 4 vCPUs (AMD EPYC, Intel Xeon).", "r²SCAN relaxation of the glass in our DFT code, 6 runs (108 atoms): 125 to 521 s each on 16 vCPUs (AMD EPYC, Intel Xeon).", "levels of the glass in our DFT code, once with HSE06 and twice with dielectric-dependent PBE0, 6 runs (108 atoms): 339 to 556 s each on 16 vCPUs (AMD EPYC).", "melt and quench of the insulator on the channel with PET-MAD, 10 runs (282 atoms): 661 to 1,639 s each on 16 vCPUs (AMD EPYC, Intel Xeon).", "r²SCAN relaxation of the stack in our DFT code, 10 runs (378 atoms): 172 to 456 s each on 16 vCPUs (AMD EPYC, Intel Xeon)."]}